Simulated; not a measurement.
{"series": "The ions of TiCpBrₙ, in the gas", "what_changes": "the number of Br ligands, n", "about": "These values are gathered from the members' own records, and the series may have further members that aren't given here. A pair of members is compared in the methods that have both. The methods disagree on it if two put it in opposite orders, each by more than any stated margin, and it's otherwise too close to tell if one is within that margin. Signs are counted likewise. A percentage is null where the mean size is within the margin. Agreement between methods doesn't show that they're right.", "quantities": [{"quantity": "the vertical ionisation energy, in eV", "methods_and_checks": ["Single points in PySCF, in a triple-zeta basis with diffuse functions (quadruple zeta for CCSD(T)), on ωB97X-D3(BJ) structures, with a shared spin–orbit shift and, unless the value is vertical, zero-point energy. A member may never have been made. The check that follows covers only the members that are marked as within it. On 24 measured vertical ionisation energies of transition metals' compounds (d⁰ and d¹⁰ halides and oxides, metallocenes and two carbonyls), ωB97M-V is off by a mean of 0.22 eV (2.3%), which passes the limit of 5% that was set beforehand, as do its trends."], "members": [{"member": "TiCp", "note": "The doublet of TiCp lies too close to its quartet to be sure of its spin.", "ωB97M-V": 5.48, "PBE0-D3(BJ)": 5.58, "r²SCAN-D4": 5.6, "B2GP-PLYP-D3(BJ)": 5.58, "CCSD(T)": 5.68}, {"member": "TiCpBr", "ωB97M-V": 6.94, "PBE0-D3(BJ)": 6.86, "r²SCAN-D4": 6.82, "B2GP-PLYP-D3(BJ)": 6.81, "CCSD(T)": 6.9}, {"member": "TiCpBr2", "note": "ωB97M-V is 0.37 eV from CCSD(T) for this value, so the main value is unsure. CCSD(T) is unsure, since its triples move it by 0.63 eV for this value.", "ωB97M-V": 7.96, "PBE0-D3(BJ)": 7.74, "r²SCAN-D4": 7.49, "B2GP-PLYP-D3(BJ)": 7.39, "CCSD(T)": 7.58}, {"member": "TiCpBr3", "ωB97M-V": 9.41, "PBE0-D3(BJ)": 9.08, "r²SCAN-D4": 8.91, "B2GP-PLYP-D3(BJ)": 9.2}], "agreement": {"margin": 0.05, "all methods": {"on_each_member's_sign": {"agree": 4, "disagree": 0}, "on_each_pair's_order": {"agree": 6, "disagree": 0}}, "PBE0-D3(BJ) against ωB97M-V": {"on_each_member's_sign": {"agree": 4, "disagree": 0}, "on_each_pair's_order": {"agree": 6, "disagree": 0}, "mean_difference": -0.133, "mean_absolute_difference_as_percent_of_the_mean_size": 2.5, "mean_absolute_difference_in_changes_between_members_as_percent_of_their_mean_size": 11.2}, "r²SCAN-D4 against ωB97M-V": {"on_each_member's_sign": {"agree": 4, "disagree": 0}, "on_each_pair's_order": {"agree": 6, "disagree": 0}, "mean_difference": -0.243, "mean_absolute_difference_as_percent_of_the_mean_size": 4.1, "mean_absolute_difference_in_changes_between_members_as_percent_of_their_mean_size": 17.3}, "B2GP-PLYP-D3(BJ) against ωB97M-V": {"on_each_member's_sign": {"agree": 4, "disagree": 0}, "on_each_pair's_order": {"agree": 6, "disagree": 0}, "mean_difference": -0.203, "mean_absolute_difference_as_percent_of_the_mean_size": 3.4, "mean_absolute_difference_in_changes_between_members_as_percent_of_their_mean_size": 16.3}, "CCSD(T) against ωB97M-V": {"on_each_member's_sign": {"agree": 3, "disagree": 0}, "on_each_pair's_order": {"agree": 3, "disagree": 0}, "mean_difference": -0.0733, "mean_absolute_difference_as_percent_of_the_mean_size": 3.0, "mean_absolute_difference_in_changes_between_members_as_percent_of_their_mean_size": 23.4}}}, {"quantity": "the adiabatic ionisation energy, in eV", "methods_and_checks": ["Single points in PySCF, in a triple-zeta basis with diffuse functions (quadruple zeta for CCSD(T)), on ωB97X-D3(BJ) structures, with a shared spin–orbit shift and, unless the value is vertical, zero-point energy. A member may never have been made. Each ion has the lowest form that any start reached. Other isomers weren't searched for, and may lie lower. The check that follows covers only the members that are marked as within it. On 23 measured adiabatic ionisation energies of transition metals' compounds (small oxides, carbonyls, Cp compounds and three monofluorides), ωB97M-V is off by a mean of 0.22 eV (2.9%), which passes the limit of 5% that was set beforehand, as do its trends."], "members": [{"member": "TiCp", "note": "The doublet of TiCp lies too close to its quartet to be sure of its spin.", "ωB97M-V": 5.41, "PBE0-D3(BJ)": 5.5, "r²SCAN-D4": 5.53, "B2GP-PLYP-D3(BJ)": 5.52, "CCSD(T)": 5.58}, {"member": "TiCpBr", "ωB97M-V": 6.86, "PBE0-D3(BJ)": 6.78, "r²SCAN-D4": 6.75, "B2GP-PLYP-D3(BJ)": 6.75, "CCSD(T)": 6.81}, {"member": "TiCpBr2", "ωB97M-V": 7.85, "PBE0-D3(BJ)": 7.65, "r²SCAN-D4": 7.44, "B2GP-PLYP-D3(BJ)": 7.33, "CCSD(T)": 7.51}, {"member": "TiCpBr3", "note": "In r²SCAN-D4 the adiabatic ionisation energy is above the vertical one, by up to 0.21 eV in electronic energy, which a method's own lowest structures and states couldn't give. These are single points on ωB97X-D3(BJ)'s, so at least one of the two values is poor there.", "ωB97M-V": 9.24, "PBE0-D3(BJ)": 9.11, "r²SCAN-D4": 9.14, "B2GP-PLYP-D3(BJ)": 9.24}], "agreement": {"margin": 0.05, "all methods": {"on_each_member's_sign": {"agree": 4, "disagree": 0}, "on_each_pair's_order": {"agree": 6, "disagree": 0}}, "PBE0-D3(BJ) against ωB97M-V": {"on_each_member's_sign": {"agree": 4, "disagree": 0}, "on_each_pair's_order": {"agree": 6, "disagree": 0}, "mean_difference": -0.08, "mean_absolute_difference_as_percent_of_the_mean_size": 1.7, "mean_absolute_difference_in_changes_between_members_as_percent_of_their_mean_size": 7.4}, "r²SCAN-D4 against ωB97M-V": {"on_each_member's_sign": {"agree": 4, "disagree": 0}, "on_each_pair's_order": {"agree": 6, "disagree": 0}, "mean_difference": -0.125, "mean_absolute_difference_as_percent_of_the_mean_size": 2.5, "mean_absolute_difference_in_changes_between_members_as_percent_of_their_mean_size": 12.8}, "B2GP-PLYP-D3(BJ) against ωB97M-V": {"on_each_member's_sign": {"agree": 4, "disagree": 0}, "on_each_pair's_order": {"agree": 6, "disagree": 0}, "mean_difference": -0.13, "mean_absolute_difference_as_percent_of_the_mean_size": 2.5, "mean_absolute_difference_in_changes_between_members_as_percent_of_their_mean_size": 16.0}, "CCSD(T) against ωB97M-V": {"on_each_member's_sign": {"agree": 3, "disagree": 0}, "on_each_pair's_order": {"agree": 3, "disagree": 0}, "mean_difference": -0.0733, "mean_absolute_difference_as_percent_of_the_mean_size": 2.8, "mean_absolute_difference_in_changes_between_members_as_percent_of_their_mean_size": 20.9}}}, {"quantity": "the adiabatic electron affinity, in eV", "methods_and_checks": ["Single points in PySCF, in a triple-zeta basis with diffuse functions (quadruple zeta for CCSD(T)), on ωB97X-D3(BJ) structures, with a shared spin–orbit shift and, unless the value is vertical, zero-point energy. A member may never have been made. Each ion has the lowest form that any start reached. Other isomers weren't searched for, and may lie lower. The check that follows covers only the members that are marked as within it. On 36 measured adiabatic electron affinities of transition metals' compounds (mostly oxides and carbonyls, with only two halides), ωB97M-V is off by a mean of 0.20 eV (9.8%), which passes the limit of 12% that was set beforehand, as do its trends."], "members": [{"member": "TiCp", "note": "The methods disagree on the spin of TiCp⁻: the quintet is lower in PBE0-D3(BJ) and r²SCAN-D4, by up to 0.15 eV. The relaxed TiCp⁻ is taken as the triplet in every method. The doublet of TiCp lies too close to its quartet to be sure of its spin. Its own record has more doubts.", "ωB97M-V": 0.54, "PBE0-D3(BJ)": 0.33, "r²SCAN-D4": 0.38, "B2GP-PLYP-D3(BJ)": 0.44, "CCSD(T)": 0.59}, {"member": "TiCpBr", "note": "The doublet of TiCpBr⁻ lies too close to its quartet to be sure of its spin.", "ωB97M-V": 0.54, "PBE0-D3(BJ)": 0.69, "r²SCAN-D4": 0.79, "B2GP-PLYP-D3(BJ)": 0.58, "CCSD(T)": 0.61}, {"member": "TiCpBr2", "ωB97M-V": 1.78, "PBE0-D3(BJ)": 1.63, "r²SCAN-D4": 1.54, "B2GP-PLYP-D3(BJ)": 1.5, "CCSD(T)": 1.54}, {"member": "TiCpBr3", "ωB97M-V": 2.64, "PBE0-D3(BJ)": 2.35, "r²SCAN-D4": 2.09, "B2GP-PLYP-D3(BJ)": 1.99}], "agreement": {"margin": 0.05, "all methods": {"on_each_member's_sign": {"agree": 4, "disagree": 0}, "on_each_pair's_order": {"agree": 5, "disagree": 0, "too_close_to_tell": 1}}, "PBE0-D3(BJ) against ωB97M-V": {"on_each_member's_sign": {"agree": 4, "disagree": 0}, "on_each_pair's_order": {"agree": 5, "disagree": 0, "too_close_to_tell": 1}, "mean_difference": -0.125, "mean_absolute_difference_as_percent_of_the_mean_size": 14.5, "mean_absolute_difference_in_changes_between_members_as_percent_of_their_mean_size": 18.3}, "r²SCAN-D4 against ωB97M-V": {"on_each_member's_sign": {"agree": 4, "disagree": 0}, "on_each_pair's_order": {"agree": 5, "disagree": 0, "too_close_to_tell": 1}, "mean_difference": -0.175, "mean_absolute_difference_as_percent_of_the_mean_size": 21.8, "mean_absolute_difference_in_changes_between_members_as_percent_of_their_mean_size": 32.9}, "B2GP-PLYP-D3(BJ) against ωB97M-V": {"on_each_member's_sign": {"agree": 4, "disagree": 0}, "on_each_pair's_order": {"agree": 5, "disagree": 0, "too_close_to_tell": 1}, "mean_difference": -0.248, "mean_absolute_difference_as_percent_of_the_mean_size": 19.5, "mean_absolute_difference_in_changes_between_members_as_percent_of_their_mean_size": 29.8}, "CCSD(T) against ωB97M-V": {"on_each_member's_sign": {"agree": 3, "disagree": 0}, "on_each_pair's_order": {"agree": 2, "disagree": 0, "too_close_to_tell": 1}, "mean_difference": -0.04, "mean_absolute_difference_as_percent_of_the_mean_size": 12.6, "mean_absolute_difference_in_changes_between_members_as_percent_of_their_mean_size": 25.0}}}, {"quantity": "the peak of the total cross section for ionisation by electrons, in Å²", "methods_and_checks": ["The binary-encounter-Bethe (BEB) model, on PySCF's Hartree–Fock orbitals with its threshold moved to DFT's ionisation energy, or on G₀W₀'s levels from ωB97X-D3(BJ). Both have core potentials beyond Ne. On 1 measured peak cross section of a transition metal's compound, BEB on Hartree–Fock's levels is off by 0.30 Å² (2.0%), but that is too few to judge."], "members": [{"member": "TiCp", "note": "The doublet of TiCp lies too close to its quartet to be sure of its spin.", "BEB on Hartree–Fock's levels": 15.2, "BEB on G₀W₀'s levels": 16.9}, {"member": "TiCpBr", "BEB on Hartree–Fock's levels": 18.2, "BEB on G₀W₀'s levels": 20.3}, {"member": "TiCpBr2", "BEB on Hartree–Fock's levels": 21.3, "BEB on G₀W₀'s levels": 23.9}, {"member": "TiCpBr3", "BEB on Hartree–Fock's levels": 24.7, "BEB on G₀W₀'s levels": 28.1}], "agreement": {"BEB on G₀W₀'s levels against BEB on Hartree–Fock's levels": {"on_each_member's_sign": {"agree": 4, "disagree": 0}, "on_each_pair's_order": {"agree": 6, "disagree": 0}, "mean_difference": 2.45, "mean_absolute_difference_as_percent_of_the_mean_size": 12.3, "mean_absolute_difference_in_changes_between_members_as_percent_of_their_mean_size": 17.7}}}, {"quantity": "the mean static electronic polarisability, in Å³", "methods_and_checks": ["ωB97M-V without its VV10 term, in PySCF, with all electrons in x2c-TZVPPall and diffuse functions. The polarisability is the electronic part alone, from the dipole in small static fields. The check that follows covers only the members that are marked as within it. On 16 measured polarisabilities (of hydrides, halides, three metallocenes and OsO4), ωB97M-V is off by a mean of 0.31 Å³ (3.6%), which passes the limit of 6% that was set beforehand, as do its trends."], "members": [{"member": "TiCp", "note": "It has no value, since the dipole didn't change linearly with the field. The doublet of TiCp lies too close to its quartet to be sure of its spin."}, {"member": "TiCpBr", "ωB97M-V": 15.8}, {"member": "TiCpBr2", "ωB97M-V": 19.0}, {"member": "TiCpBr3", "ωB97M-V": 22.8}]}]}